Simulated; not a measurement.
{"formula": "KLaSi(CN2)4", "space_group": "P2_12_12", "property": "lattice thermal conductivity", "of": {"temperature_K": 300}, "method": {"name": "the phonons' Boltzmann equation with three-phonon, four-phonon and isotope scattering, and wave-like tunnelling between branches, on forces from r²SCAN", "program": "The DFT code, phono3py 4.13 and FourPhonon 1.3, with our own scripts for the force constants", "known_error": "In our tests near 300 K, some in PBEsol, crystals that were too anharmonic for this method or had imaginary modes came out at 0.3 to 4 times the measured value."}, "notes": ["The crystal is taken as perfectly ordered, and any mixing of its elements on one kind of site, as in a solid solution, would usually lower the conductivity, and greatly if their masses differ widely.", "An element's sites are numbered in the order in which the structure lists them.", "Wavevectors q are in the reciprocal axes of the conventional cell.", "The remaining notes are on the crystal's structure and ground state.", "The gap in r²SCAN is typically 20 to 30% too narrow, by our tests."], "caution": "Some of these results are doubtful; see the notes after them.", "structure": {"cell": {"a": 7.581, "b": 9.511, "c": 6.901}, "sites": [["K", "2a", 0, 0, 0.0812], ["La", "2b", 0, 0.5, 0.7409], ["Si", "2b", 0, 0.5, 0.2473], ["C", "4c", 0.1709, 0.2707, 0.3643], ["C", "4c", 0.2141, 0.7, 0.1258], ["N", "4c", 0.0999, 0.3873, 0.4059], ["N", "4c", 0.1365, 0.5858, 0.0873], ["N", "4c", 0.2106, 0.3073, 0.8462], ["N", "4c", 0.2364, 0.1604, 0.3291]], "relaxed_in": "r²SCAN", "starting_structure": "a calculated one from the Materials Project"}, "values": {"conductivity_W_per_m_K": null}, "ground_state": {"method": "r²SCAN", "program": "dft", "energy_above_hull_meV_per_atom": 27, "magnetic_order": "none"}, "notes_on_the_results": {"notes": ["The conductivity isn't settled, since the calculation gives its phonons a mean width of 9.9% of their frequencies, which is too wide for the method, whose limit is 8%. That width may be the method's error, since the crystal has stiff bonds, with phonons up to 2283 cm⁻¹, and where such bonds swing, as in a molecular ion, this method can overstate four-phonon scattering. Without four-phonon scattering, whose calculated rates are unsure once they are so high, the mean width would be 2.8%. The fitted force constants give no imaginary phonon.", "The solution itself came to 0.74 W/(m K), as a mean over directions. That and the figures below may be far off, and count as no values. In our tests, crystals that were too anharmonic mostly came out at 0.4 to 0.9 times their measured conductivities, but CuI at 4 times. The force constants were fitted to the forces in 70 randomly displaced supercells, with Born charges found by perturbation theory with r²SCAN.", "By direction, the solution came to 0.53 W/(m K) along a, 0.93 along b and 0.76 along c.", "The heat capacity is 1.61 MJ/(m³ K). In displacements as large as classical thermal motion's, the cubic forces are 15% of the harmonic ones. The strongest bonds set that figure, which says little of a loosely held atom. Over all the modes, most of which carry little heat, the phonons' widths are on average 9.9% of their frequencies, and would be 2.8% without four-phonon scattering. Four-phonon collisions make 55% of the scattering of those that carry the heat.", "Half of the heat is carried by phonons below 40 cm⁻¹, and nine tenths below 251, in a spectrum that reaches 2283 and whose widest gap runs from 1368 to 2139. Half is carried by free paths of over 5.5 nm, in modes that hold 0.63% of the heat capacity. Half is carried by phonons that are faster than 2.2 km/s, and half by those that live longer than 1.8 ps. These medians follow whichever modes still carry the heat, so more scattering can raise them.", "By frequency, in steps of 50 cm⁻¹ from zero, the shares of the heat are 61, 17, 6, 2, 4, 0 and 6%, with 4% above 350. By branch, counted from the lowest at each wavevector, the first 6 carry 23, 26, 16, 1, 2 and 4%, and the other 84 together 28%.", "These are the 8 modes with the largest shares of the heat on this mesh of 175 wavevectors, each with its number of equivalent wavevectors, its frequency, speed and lifetime, and their joint share: branch 3 at q = (0, 0, 1/7), ×2, 37 cm⁻¹, 5.0 km/s, 8.1 ps, 8.6%; branch 2 at q = (0, 0, 1/7), ×2, 18 cm⁻¹, 2.5 km/s, 29 ps, 7.8%; branch 1 at q = (0, 1/5, 0), ×2, 19 cm⁻¹, 2.6 km/s, 16 ps, 5.0%; branch 1 at q = (0, 0, 1/7), ×2, 15 cm⁻¹, 2.2 km/s, 23 ps, 4.6%; branch 2 at q = (0, 1/5, 1/7), ×4, 35 cm⁻¹, 3.3 km/s, 3.8 ps, 3.1%; branch 2 at q = (1/5, 1/5, 0), ×4, 27 cm⁻¹, 2.2 km/s, 6.0 ps, 2.6%; branch 2 at q = (1/5, 1/5, 1/7), ×8, 41 cm⁻¹, 2.9 km/s, 1.8 ps, 2.3%; branch 2 at q = (1/5, 0, 1/7), ×4, 33 cm⁻¹, 2.5 km/s, 3.8 ps, 2.2%. The modes nearest Γ also stand for the longer waves that the mesh misses, so their shares, and those of the lowest frequencies, depend on the mesh. The four-phonon rates are sampled at random, so the lifetime and share of a mode that is scattered mostly that way can be far off.", "It would be 79% higher without four-phonon scattering, the same with one isotope of each element, and the same by relaxation times. Tunnelling between modes gives 51% of it, or 0.38 W/(m K), which is left out of the shares of the heat above. Our own correction for the longest sound waves, which phono3py's mesh samples poorly, gives 9% of the conductivity. In grains of 100 nm, whose walls scatter every phonon, it is 0.69 W/(m K), or 93% as much. That includes 0.38 W/(m K) of tunnelling, which was calculated again with the walls' scattering added to the modes' widths. Of the heat in those grains, tunnelling aside, half is carried below 47 cm⁻¹ and nine tenths below 318, and the lowest three branches carry 59%. With tunnelling, the conductivity within such a grain is 0.52 W/(m K) along a, 0.89 along b and 0.65 along c. Tunnelling isn't calculated again for the mean values without four-phonon scattering and with one isotope of each element, but is held at 0.38 W/(m K).", "By the fitted force constants, the lowest optical mode at Γ is 61 cm⁻¹, with 57% of its kinetic energy on K and 30% on N (17% on N3); and the lowest mode of the waves that double the cell, at q = (1/2, 0, 0), is 38 cm⁻¹, with 37% of its kinetic energy on N (17% on N3 and 11% on N4), 34% on K, 13% on La and 12% on C. Under 40 cm⁻¹ the fit can be off by tens of cm⁻¹, and can hide a weak instability. A mode can be low because its atoms are heavy, so these shares needn't show which atom is held most loosely.", "At 300 K its phonons are strongly damped. Heat then also shifts their frequencies, which is left out, and can change the value by a third or more. The widths and the four-phonon share may be too high, and the conductivity too low, since the crystal has stiff bonds, with phonons up to 2283 cm⁻¹, and where such bonds swing, as in a molecular ion, this method can overstate four-phonon scattering.", "A separate calculation of its harmonic spectrum, by frozen waves, found no imaginary mode at its own wavevectors."]}, "run_times": {"this_property": ["Drawing of randomly displaced supercells: 3 s on 4 vCPUs (AMD EPYC).", "r²SCAN single point, 74 runs: from 8 s (90 atoms, 2 k-points) to 33 s (150 atoms, 6 k-points) on 16 vCPUs (AMD EPYC), summing to 19 min.", "r²SCAN DFPT permittivity and Born charges with their ground state (30 atoms, 24 k-points, further k-points of its own for the field's response): 5 s on one H100 GPU.", "phono3py and FourPhonon, phonon Boltzmann transport with three-phonon scattering and randomly sampled four-phonon processes, after a fit of force constants to given forces (30 atoms, 175 three-phonon q-points): 7.3 min on 16 vCPUs (Intel Xeon).", "Together these used 7.1 vCPU-hours and 5 s of an H100."]}}